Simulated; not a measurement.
{"formula": "HfO2", "space_group": "Pnma", "property": "Seebeck coefficient against doping and temperature", "of": {"carriers": "electrons"}, "method": {"name": "Boltzmann equation at a constant relaxation time, on r²SCAN's bands with spin–orbit coupling", "program": "The DFT code and BoltzTraP2 26.3.1", "known_error": "In our only tests with gaps over 1 eV in r²SCAN, on three oxides and TiCoSb, whose gaps reach 2.2 eV, it fell short of all 14 measured coefficients, typically by a third."}, "notes": ["BoltzTraP2 interpolated the bands from 233 k-points that symmetry leaves distinct, and misses further points near the edges by about 2 meV.", "Each mass is that of one parabolic band with as many electrons and the same conductivity or Seebeck coefficient.", "The values without an axis are for grains of all orientations side by side.", "While one sign of carrier conducts, the coefficient depends on how the relaxation time changes with energy, and not on its length. The second set of values has scattering in proportion to the density of states, which in doped crystals missed measurements by more, nearly always falling short, and sometimes had the wrong sign.", "The highest power factor is sought among the dopings of 10¹⁷ to 10²¹ per cm³ that give the coefficient the carriers' own sign, and leave the Fermi level within 0.5 eV of the gap.", "Doping only moves the Fermi level in the static crystal's bands, which is crude at 10²¹ per cm³. Phonon drag and polarons are left out, and whether the crystal can be so doped or so heated isn't calculated.", "The remaining notes are on the crystal's structure and ground state.", "The gap in r²SCAN is typically 20 to 30% too narrow, by our tests."], "values": {"net_doping_per_cm3": [1e+18, 1e+19, 1e+20, 1e+21], "seebeck_coefficient_microvolt_per_K": {"300 K": [-496, -300, -122, -27], "600 K": [-580, -382, -192, -54], "900 K": [-629, -432, -238, -79]}, "seebeck_coefficient_with_scattering_by_density_of_states_microvolt_per_K": {"300 K": [-454, -260, -94, -14], "600 K": [-540, -343, -157, -30], "900 K": [-588, -390, -198, -47]}, "seebeck_coefficient_by_axis_microvolt_per_K": {"a": {"300 K": [-492, -296, -118, -24], "600 K": [-575, -377, -186, -49], "900 K": [-622, -424, -230, -72]}, "b": {"300 K": [-512, -316, -134, -32], "600 K": [-599, -401, -209, -64], "900 K": [-650, -452, -257, -93]}, "c": {"300 K": [-494, -298, -120, -27], "600 K": [-578, -380, -190, -53], "900 K": [-627, -429, -236, -78]}}, "conductivity_over_relaxation_time_1e18_per_ohm_m_s": {"300 K": [0.031, 0.32, 3.2, 29], "600 K": [0.031, 0.31, 3.1, 29], "900 K": [0.031, 0.31, 3.1, 28]}, "conductivity_over_relaxation_time_by_axis_1e18_per_ohm_m_s": {"a": {"300 K": [0.037, 0.37, 3.6, 29], "600 K": [0.035, 0.35, 3.5, 29], "900 K": [0.034, 0.34, 3.3, 28]}, "b": {"300 K": [0.013, 0.14, 1.5, 19], "600 K": [0.015, 0.15, 1.6, 19], "900 K": [0.016, 0.17, 1.7, 19]}, "c": {"300 K": [0.044, 0.44, 4.4, 39], "600 K": [0.043, 0.43, 4.3, 38], "900 K": [0.042, 0.42, 4.2, 38]}}, "fermi_level_above_the_conduction_band_bottom_eV": {"300 K": [-0.08, -0.02, 0.07, 0.36], "600 K": [-0.22, -0.1, 0.04, 0.36], "900 K": [-0.38, -0.2, 0.0, 0.35]}, "conductivity_mass_in_electron_masses": {"300 K": [0.89, 0.89, 0.89, 0.97], "600 K": [0.9, 0.9, 0.9, 0.98], "900 K": [0.91, 0.91, 0.92, 1.0]}, "seebeck_mass_in_electron_masses": {"300 K": [1.0, 1.0, 0.99, 0.9], "600 K": [0.98, 0.98, 0.96, 0.91], "900 K": [0.96, 0.96, 0.95, 0.92]}, "highest_power_factor_over_relaxation_time_1e10_W_per_m_K2_s": {"300 K": 4.7, "600 K": 12, "900 K": 21}, "doping_at_that_power_factor_per_cm3": {"300 K": 8e+19, "600 K": 2e+20, "900 K": 3e+20}, "seebeck_coefficient_at_that_power_factor_microvolt_per_K": {"300 K": -137, "600 K": -141, "900 K": -144}, "gap_of_these_bands_eV": 3.92}, "structure": {"cell": {"a": 5.541, "b": 3.317, "c": 6.468}, "sites": [["Hf", "4c", 0.2479, 0.25, 0.109], ["O", "4c", 0.3602, 0.25, 0.4244], ["O", "4c", 0.4775, 0.25, 0.8404]], "relaxed_in": "r²SCAN", "starting_structure": "a calculated one from the Materials Project"}, "ground_state": {"method": "r²SCAN", "program": "dft", "energy_above_hull_meV_per_atom": 116, "magnetic_order": "none"}, "notes_on_the_results": {"notes": ["The bands have a gap of 3.92 eV, against a gap of 3.97 eV without spin–orbit coupling.", "Within 0.3 eV of their bottom, the conduction bands have minima at Γ (one valley).", "The remaining notes are on the crystal's structure and ground state.", "The crystal lies 116 meV per atom above another structure of this formula, a measured one (COD 1528988) in space group P2_1/c."]}, "run_times": {"this_property": ["r²SCAN+SOC single point with band energies, 3 runs (12 atoms, 72 k-points): from 11 s (bands at 25 k-points) to 28 s (bands at 167 k-points) on 16 vCPUs (AMD EPYC), summing to 54 s.", "BoltzTraP2, band interpolation and Boltzmann transport (12 atoms, 9 bands, 233 irreducible k-points): 7 s on 4 vCPUs (AMD EPYC).", "BoltzTraP2, band interpolation and search for valleys (12 atoms, 9 bands, 233 irreducible k-points): 4 s on 4 vCPUs (AMD EPYC).", "Together these used 15 vCPU-minutes."]}}